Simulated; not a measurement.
{"formula": "HfS2", "space_group": "P-3m1", "property": "point defect", "of": {"defect": "O on S's site"}, "method": {"name": "HSE06 supercell at one k-point, with the atoms relaxed from where r²SCAN+rVV10 left them after a search in PBEsol, and corrected for its size, with r²SCAN+rVV10's changes of energy in a larger supercell of 108 atoms", "program": "VASP 6.6.1, with our DFT code for the band gap and the permittivities, and pydefect 0.10.1 for the correction", "known_error": "This sort of defect wasn't checked systematically, but donors' levels deeper than 0.1 eV were 0.3 eV from measured ones on average, and anion vacancies' 0.5 eV; those tests had no larger supercell and no relaxation in the hybrid."}, "notes": ["Charges from +2 to −2 were calculated, in a supercell of 54 atoms whose images lie 10.9 Å apart. There, at one mean-value k-point, away from Γ, VASP relaxed 17 defect structures with PBEsol, and then, with r²SCAN+rVV10, the best at each charge that the defect held. A relaxation stops, often at its first step in the second functional, once it is predicted to gain under 4 meV more in the first or 8 meV in the second, and that gain is counted. One that runs out of steps may have up to 50 meV left. The size correction (after Kumagai and Oba) uses a static permittivity of 5 to 36 by axis.", "An electron that might trap itself beside it wasn't sought. Only the nearest neighbours are listed, so longer bonds may be left out.", "The remaining notes are on the crystal's structure and ground state.", "The gap in r²SCAN+rVV10 is typically 20 to 30% too narrow, by our tests."], "caution": "The crystal's structure or ground state is in some doubt; see the notes after the results.", "structure": {"cell": {"a": 3.63, "c": 5.88}, "sites": [["Hf", "1a", 0, 0, 0], ["S", "2d", "1/3", "2/3", 0.2445]], "relaxed_in": "r²SCAN+rVV10", "starting_structure": "a calculated one from the Materials Project"}, "values": {"host_band_gap_eV": 1.88, "stable_charges": [0], "transition_levels": []}, "ground_state": {"method": "r²SCAN+rVV10", "program": "our DFT code", "energy_above_hull_meV_per_atom": 0, "magnetic_order": "none"}, "notes_on_the_results": {"notes": ["VASP then relaxed the perfect cell and two of the defect's structures in HSE06, on the same lattice but without dispersion forces. The perfect cell's atoms moved by up to 0.01 Å, which gained 0.01 eV, and the defect's structures were given the same moves beforehand. The valence-band top is the perfect cell's highest level, moved by r²SCAN's step from its k-point to the true top. The gap of 1.88 eV is HSE06's by our DFT code on r²SCAN's structure, plus the 0.02 eV by which relaxing widened it at the cell's k-point. These values leave out spin–orbit coupling, which hardly changes the ground state's gap.", "With r²SCAN+rVV10, VASP also relaxed the states that are stable or nearly so in a larger supercell, of 108 atoms whose images lie 13.9 Å apart, and corrected them likewise. That changed their energies by 0.00 eV at 0. HSE06 wasn't run in that cell, and its energies at those charges are given the same changes.", "The defect is neutral at every Fermi level, with no level found in the gap. No positive state was found to be stable in the gap. No negative state was found to be stable in the gap.", "Counting from the valence-band top, the study from r²SCAN+rVV10's energies, in HSE06's gap of 1.86 eV on r²SCAN's structure, has no level in the gap.", "At a charge of 0, it has 3 Hf at 2.09 Å, where S had 3 Hf at 2.54 Å, and lies 0.7 Å off the site.", "The defect's own relaxation in HSE06 gained 0.02 eV at +2 and 0.00 eV at 0.", "The remaining notes are on the crystal's structure and ground state.", "Only estimates put some other structures of this formula higher, so one may still be lower. They rest on stored DFT results in our DFT code's r²SCAN, shifted by a fit to the scale of our DFT code's r²SCAN+rVV10. Only the shift depends on structures that a learned potential relaxed."]}, "run_times": {"this_property": ["Our DFT code, r²SCAN single point, 2 runs (3 atoms): 3 s (196 k-points) and 5 s (700 k-points) on 4 vCPUs (AMD EPYC).", "Our DFT code, r²SCAN single point with band energies, 3 runs (3 atoms): from 4 s (320 k-points, bands at 4 k-points) to 6 s (196 k-points, bands at 119 k-points) on 4 vCPUs (AMD EPYC), summing to 15 s.", "Our DFT code, HSE06 single point with band energies (3 atoms, 288 k-points, bands at 4 k-points): 27 s on 16 vCPUs (AMD EPYC).", "Our DFT code, r²SCAN DFPT Γ-point phonons, permittivity and Born charges with their ground state (3 atoms, 288 k-points, 288-point k-mesh for the density and further k-points of its own for the field's response): 22 s on 4 vCPUs (AMD EPYC).", "pydefect, finite-size charge corrections, 20 runs: 2 to 5 s each on 4 vCPUs, summing to 58 s.", "Its runs, timed or not, include those on the perfect crystal, and the semilocal search for the defect's structures."]}}